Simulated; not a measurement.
{"formula": "ZrZn2In", "space_group": "P4/mmm", "property": "plasma frequency and Fermi velocity", "method": {"name": "r²SCAN", "program": "The DFT code and BoltzTraP2 26.3.1", "known_error": "In our tests on 28 metals, its plasma frequencies missed the measured ones by 13% in the median and were mostly too high, most of all in the magnets Fe and FeSn, at 1.7 and 2.6 times the measured."}, "notes": ["BoltzTraP2 interpolated the bands from 648 irreducible k-points. The sums over the Fermi surface are at 300 K, without spin–orbit coupling. The plasma frequency is Drude's, unscreened. All electrons are taken to have one mean free path λ, which isn't calculated. Correlations that make electrons heavier are left out."], "structure": {"cell": {"a": 4.2, "c": 4.106}, "sites": [["Zr", "1a", 0, 0, 0], ["Zn", "2e", 0, 0.5, 0.5], ["In", "1c", 0.5, 0.5, 0]], "relaxed_in": "r²SCAN", "starting_structure": "a calculated one, made by putting other elements into a structure from the Materials Project or the Crystallography Open Database and relaxing it with the learned potential PET-OMat"}, "values": {"plasma_frequency_eV": 4.79, "rms_fermi_velocity_1e5_m_per_s": 6.96, "resistivity_times_mean_free_path_1e-16_ohm_m2": 16.5, "lowest_plasma_frequency_eV": 4.65, "highest_plasma_frequency_eV": 5.04, "resistivity_times_mean_free_path_along_best_axis_1e-16_ohm_m2": 13.9, "resistivity_times_mean_free_path_along_worst_axis_1e-16_ohm_m2": 18.1}, "ground_state": {"method": "r²SCAN", "program": "dft", "energy_above_hull_meV_per_atom": 0, "magnetic_order": "none"}, "notes_on_the_results": {"notes": ["The plasma frequency is 4.65 eV in the ab plane and 5.04 along c, with a root mean square of 4.79. On their own k-mesh, these sums have 0.33 states per eV and atom at the Fermi level.", "The resistivity times λ is 18.1 × 10⁻¹⁶ Ω m² in the ab plane and 13.9 along c, with a harmonic mean of 16.5."]}, "run_times": {"this_property": ["r²SCAN single point with band energies, 5 runs (4 atoms, 588 k-points): from 8 s (bands at 105 k-points) to 16 s (bands at 648 k-points) on 4 vCPUs (AMD EPYC), summing to 61 s.", "BoltzTraP2, band interpolation and Boltzmann transport, 3 runs (4 atoms, 3 bands): from 9 s (105 irreducible k-points) to 11 s (648 irreducible k-points) on 4 vCPUs (AMD EPYC), summing to 30 s.", "Together these used 6.1 vCPU-minutes."]}}